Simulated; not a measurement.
{"formula": "CrCo2Ni5", "space_group": "Pbam", "property": "Bader charges", "method": {"name": "r²SCAN, with Bader's analysis of the density", "program": "our DFT code", "known_error": "In our tests on over 100 crystals, our DFT code's and VASP's mean charges of an element differed by 0.01 e in the median, and by about 0.3 e at most, in perchlorates, where our DFT code's match a calculation with all the electrons."}, "notes": ["Sites are numbered by element in the order of the structure's list, and are given only where an element's atoms differ by 0.05 e or more.", "A Bader charge is not an oxidation state: in a salt it's usually smaller, and in an alloy it also counts how the atoms share the space.", "Our own script averages the atoms' charges, and gives any maximum of the density on a bond between two like atoms of a non-metal or metalloid to those atoms.", "Electrons between the atoms, as in an electride, count as an atom's unless the density has a maximum there.", "The remaining notes are on the crystal's structure and ground state.", "r²SCAN puts the magnetic metals Cr, Fe and Co too low in energy beside many of their compounds, so one that has been made can seem unstable, most of all where that element is among its competing phases.", "r²SCAN can give a metal moments that are too large, or that the real one lacks, and can choose the wrong order."], "values": {"mean_charges_e": {"Cr": 0.81, "Co": 0.07, "Ni": -0.19}, "charges_of_unlike_sites_e": {"Ni1": -0.2, "Ni2": -0.13, "Ni3": -0.25}, "mean_basin_volumes_Å3": {"Cr": 9.8, "Co": 10.9, "Ni": 11.1}}, "structure": {"cell": {"a": 5.056, "b": 10.112, "c": 3.414}, "sites": [["Cr", "2a", 0, 0, 0], ["Co", "4h", 0.2571, 0.1278, 0.5], ["Ni", "2c", 0, 0.5, 0], ["Ni", "4g", -0.0033, 0.7513, 0], ["Ni", "4h", 0.2478, 0.3746, 0.5]], "relaxed_in": "r²SCAN", "starting_structure": "a calculated one from the Alexandria database"}, "ground_state": {"method": "r²SCAN", "program": "our DFT code", "energy_above_hull_meV_per_atom": 92, "magnetic_order": "ferrimagnetic"}, "run_times": {"this_property": ["Our DFT code, r²SCAN single point with Bader charges (16 atoms, 512 k-points, spin-polarised): 3.1 min on 16 vCPUs (Intel Xeon)."]}}